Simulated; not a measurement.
{"series": "On MgF₂(110), AlCl(CH₃)₂ hands one CH₃ after another to one Mg atom", "what_changes": "the number that the atom has already", "about": "These values are gathered from the members' own records, and the series may have further members that aren't given here. A pair of members is compared in the methods that have both. The methods disagree on it if two put it in opposite orders, each by more than any stated margin, and it's otherwise too close to tell if one is within that margin. Signs are counted likewise. A percentage is null where the mean size is within the margin. Agreement between methods doesn't show that they're right.", "quantities": [{"quantity": "the adsorption energy, in eV", "methods_and_checks": ["A model of a step in thermal atomic layer etching. Materials and reagents are varied systematically, so this pair needn't be a known or workable etch. A star marks what is bound to the surface. Each gas is the one written molecule, though some would condense or form dimers, as those of Al and Ga do strongly. Plane-wave PAW DFT on slabs in the DFT code, with no zero-point terms. A learned potential proposed the structures, r²SCAN+rVV10 converged them, and any other method is a single point on those. This sort missed our check against the temperatures at which chlorosilanes begin to exchange Cl for F on fluoride powders, which tests only an order. Over 14 cases, the path's highest point over the free reagent in r²SCAN+rVV10 put 16 of 22 like pairs (73%) in the measured order, where the mark was 75% and chance gives 50%. No other reagent or sort of surface was tested. Si(CH₃)₄, which doesn't react, lay above SiCl₄ on 5 of the 5 fluorides that have both values, where the mark was 5 of 6. No single step's measured barrier was found. RPBE has no dispersion term, so can put a state that dispersion binds, as it does a large adsorbed molecule, far too high. The methods' agreement is therefore also counted without it. A search with twice the effort and another seed led DFT to a highest saddle or a product over 0.1 eV lower in 8 of 28 repeated cases (by up to 1.19 eV), and to another sort of outcome in 3. On bare oxides alone, it found a lower one in 4 of 7. "], "members": [{"member": "0", "note": "F* + AlCl(CH₃)₂ → CH₃* + AlFCl(CH₃). The gas is bound as an adduct, by its Al to the surface's F. Its own record lists a doubt.", "r²SCAN+rVV10": -1.97, "HSE06-D3(BJ)": -1.99, "rev-vdW-DF2": -1.68, "RPBE": -0.87, "ωB97M-V": -1.92}, {"member": "1", "note": "F* + AlCl(CH₃)₂ → CH₃* + AlFCl(CH₃). The gas is bound as an adduct, by its Al to the surface's F. Once the gas had left, the ligand moved to another atom. Its starting surface may be metastable. Its own record lists a doubt.", "r²SCAN+rVV10": -1.99, "HSE06-D3(BJ)": -2.02, "rev-vdW-DF2": -1.69, "RPBE": -0.85, "ωB97M-V": -1.93}], "agreement": {"margin": 0.03, "all methods but RPBE": {"on_each_member's_sign": {"agree": 2, "disagree": 0}, "on_each_pair's_order": {"agree": 0, "disagree": 0, "too_close_to_tell": 1}}, "all methods": {"on_each_member's_sign": {"agree": 2, "disagree": 0}, "on_each_pair's_order": {"agree": 0, "disagree": 0, "too_close_to_tell": 1}}, "HSE06-D3(BJ) against r²SCAN+rVV10": {"on_each_member's_sign": {"agree": 2, "disagree": 0}, "on_each_pair's_order": {"agree": 0, "disagree": 0, "too_close_to_tell": 1}, "mean_difference": -0.025, "mean_absolute_difference_as_percent_of_the_mean_size": 1.3, "mean_absolute_difference_in_changes_between_members_as_percent_of_their_mean_size": null}, "rev-vdW-DF2 against r²SCAN+rVV10": {"on_each_member's_sign": {"agree": 2, "disagree": 0}, "on_each_pair's_order": {"agree": 0, "disagree": 0, "too_close_to_tell": 1}, "mean_difference": 0.295, "mean_absolute_difference_as_percent_of_the_mean_size": 14.9, "mean_absolute_difference_in_changes_between_members_as_percent_of_their_mean_size": null}, "ωB97M-V against r²SCAN+rVV10": {"on_each_member's_sign": {"agree": 2, "disagree": 0}, "on_each_pair's_order": {"agree": 0, "disagree": 0, "too_close_to_tell": 1}, "mean_difference": 0.055, "mean_absolute_difference_as_percent_of_the_mean_size": 2.8, "mean_absolute_difference_in_changes_between_members_as_percent_of_their_mean_size": null}, "RPBE against r²SCAN+rVV10": {"on_each_member's_sign": {"agree": 2, "disagree": 0}, "on_each_pair's_order": {"agree": 0, "disagree": 0, "too_close_to_tell": 1}, "mean_difference": 1.12, "mean_absolute_difference_as_percent_of_the_mean_size": 56.6, "mean_absolute_difference_in_changes_between_members_as_percent_of_their_mean_size": null}}}, {"quantity": "the reaction energy, in eV", "methods_and_checks": ["A model of a step in thermal atomic layer etching. Materials and reagents are varied systematically, so this pair needn't be a known or workable etch. A star marks what is bound to the surface. Each gas is the one written molecule, though some would condense or form dimers, as those of Al and Ga do strongly. Plane-wave PAW DFT on slabs in the DFT code, with no zero-point terms. A learned potential proposed the structures, r²SCAN+rVV10 converged them, and any other method is a single point on those. This sort missed our check against the temperatures at which chlorosilanes begin to exchange Cl for F on fluoride powders, which tests only an order. Over 14 cases, the path's highest point over the free reagent in r²SCAN+rVV10 put 16 of 22 like pairs (73%) in the measured order, where the mark was 75% and chance gives 50%. No other reagent or sort of surface was tested. Si(CH₃)₄, which doesn't react, lay above SiCl₄ on 5 of the 5 fluorides that have both values, where the mark was 5 of 6. No single step's measured barrier was found. RPBE has no dispersion term, so can put a state that dispersion binds, as it does a large adsorbed molecule, far too high. The methods' agreement is therefore also counted without it. A search with twice the effort and another seed led DFT to a highest saddle or a product over 0.1 eV lower in 8 of 28 repeated cases (by up to 1.19 eV), and to another sort of outcome in 3. On bare oxides alone, it found a lower one in 4 of 7. "], "members": [{"member": "0", "note": "F* + AlCl(CH₃)₂ → CH₃* + AlFCl(CH₃). The surface after is in the lowest form that was found with the ligand on that atom, and not the path's own. In the search for that form, DFT met a form 0.51 eV lower in which a ligand was no longer bonded to the reacting atom. Its own record lists a doubt. ", "r²SCAN+rVV10": 1.56, "rev-vdW-DF2": 1.54, "RPBE": 1.68, "HSE06-D3(BJ)": 1.54, "ωB97M-V": 1.54}, {"member": "1", "note": "F* + AlCl(CH₃)₂ → CH₃* + AlFCl(CH₃). Once the gas had left, the ligand moved to another atom. A first search with the ligand held on the reacting atom put it 0.6 eV higher in r²SCAN+rVV10. Its starting surface may be metastable. Its own record lists a doubt.", "r²SCAN+rVV10": 1.03, "HSE06-D3(BJ)": 1.0, "rev-vdW-DF2": 1.01, "RPBE": 1.13, "ωB97M-V": 1.01}], "agreement": {"margin": 0.03, "all methods but RPBE": {"on_each_member's_sign": {"agree": 2, "disagree": 0}, "on_each_pair's_order": {"agree": 1, "disagree": 0}}, "all methods": {"on_each_member's_sign": {"agree": 2, "disagree": 0}, "on_each_pair's_order": {"agree": 1, "disagree": 0}}, "rev-vdW-DF2 against r²SCAN+rVV10": {"on_each_member's_sign": {"agree": 2, "disagree": 0}, "on_each_pair's_order": {"agree": 1, "disagree": 0}, "mean_difference": -0.02, "mean_absolute_difference_as_percent_of_the_mean_size": 1.5, "mean_absolute_difference_in_changes_between_members_as_percent_of_their_mean_size": 0.0}, "HSE06-D3(BJ) against r²SCAN+rVV10": {"on_each_member's_sign": {"agree": 2, "disagree": 0}, "on_each_pair's_order": {"agree": 1, "disagree": 0}, "mean_difference": -0.025, "mean_absolute_difference_as_percent_of_the_mean_size": 1.9, "mean_absolute_difference_in_changes_between_members_as_percent_of_their_mean_size": 1.9}, "ωB97M-V against r²SCAN+rVV10": {"on_each_member's_sign": {"agree": 2, "disagree": 0}, "on_each_pair's_order": {"agree": 1, "disagree": 0}, "mean_difference": -0.02, "mean_absolute_difference_as_percent_of_the_mean_size": 1.5, "mean_absolute_difference_in_changes_between_members_as_percent_of_their_mean_size": 0.0}, "RPBE against r²SCAN+rVV10": {"on_each_member's_sign": {"agree": 2, "disagree": 0}, "on_each_pair's_order": {"agree": 1, "disagree": 0}, "mean_difference": 0.11, "mean_absolute_difference_as_percent_of_the_mean_size": 8.5, "mean_absolute_difference_in_changes_between_members_as_percent_of_their_mean_size": 3.8}}}]}